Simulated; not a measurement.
{"formula": "CaZrIr4", "space_group": "F-43m", "property": "plasma frequency and Fermi velocity", "method": {"name": "r²SCAN", "program": "The DFT code and BoltzTraP2 26.3.1", "known_error": "In our tests on 28 metals, its plasma frequencies missed the measured ones by 13% in the median and were mostly too high, most of all in the magnets Fe and FeSn, at 1.7 and 2.6 times the measured."}, "notes": ["BoltzTraP2 interpolated the bands from 1140 irreducible k-points. The sums over the Fermi surface are at 300 K, without spin–orbit coupling. The plasma frequency is Drude's, unscreened. All electrons are taken to have one mean free path λ, which isn't calculated. Correlations that make electrons heavier are left out."], "structure": {"cell": {"a": 7.441}, "sites": [["Ca", "4a", 0, 0, 0], ["Zr", "4c", 0.25, 0.25, 0.25], ["Ir", "16e", 0.6251, 0.6251, 0.6251]], "relaxed_in": "r²SCAN", "starting_structure": "a calculated one from the Alexandria database"}, "values": {"plasma_frequency_eV": 2.39, "rms_fermi_velocity_1e5_m_per_s": 3.02, "resistivity_times_mean_free_path_1e-16_ohm_m2": 29.4}, "ground_state": {"method": "r²SCAN", "program": "dft", "energy_above_hull_meV_per_atom": 66, "magnetic_order": "none"}, "run_times": {"this_property": ["r²SCAN single point with band energies, 7 runs (6 atoms, 432 k-points): from 7 s (bands at 35 k-points) to 40 s (bands at 320 k-points) on 4 vCPUs (AMD EPYC), summing to 2.4 min.", "r²SCAN single point with band energies, 2 runs (6 atoms, 432 k-points): 9 s (bands at 455 k-points) and 24 s (bands at 1,140 k-points) on 16 vCPUs (AMD EPYC).", "BoltzTraP2, band interpolation and Boltzmann transport, 5 runs (6 atoms, 5 bands): from 5 s (35 irreducible k-points) to 17 s (1,140 irreducible k-points) on 4 vCPUs (AMD EPYC), summing to 39 s.", "Together these used 21 vCPU-minutes."]}}